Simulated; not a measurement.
{"formula": "CsCdAuSe2", "space_group": "Cmme", "property": "orbital make-up of the electronic states", "method": {"name": "r²SCAN+rVV10, with Löwdin's projections of the states", "program": "our DFT code", "known_error": "In our tests on 61 crystals, our DFT code and VASP agreed within 0.05 eV on a centre and 1 point on a share nine times in ten, but another choice of orbitals often changes a share by 10 to 60% of itself, and typically moves a centre by 0.1 eV, or by 0.3 for an early metal's d and 0.7 for a metal's p."}, "notes": ["Our DFT code projects the states on free atoms' orbitals, made orthogonal by Löwdin's method, and our own script averages over energy, so counts and shares are approximate.", "A shell's centre is the mean energy of the middle 80% of its filled states, over all its element's atoms, and its marks are the means around their 10% and 90% points. Its count includes its share of the bonds, so a formally empty shell has one too.", "In our tests against measurement (in arXiv:1505.05245 and arXiv:2007.11150), r²SCAN put the d states of Zn and Cd 1.6 to 3.2 eV too high.", "Energies are from the valence-band top, and states are counted down to −12 eV, or −17 for Cs 5p, Cd 4d and Se 4p. A shell may have gaps between its marks, so its centre is a mean and needn't be a level. Weight in a distant band can pull a mark far out, and the centre too.", "The shares of the highest filled and the lowest empty state are means over any states that are degenerate with them. Those within 0.3 eV can differ, since a flatter band nearby can outweigh that state.", "The empty d shell of Cs isn't projected on, so the other atoms' shares take in part of that weight.", "These states are calculated without spin–orbit coupling, which would split Au 5d, Cs 5p and Se 4p.", "The remaining notes are on the crystal's structure and ground state.", "The gap in r²SCAN+rVV10 is typically 20 to 30% too narrow, by our tests."], "caution": "Some of these results are doubtful; see the notes after them.", "values": {"filled_shells": {"Cs 5p": {"electrons_per_atom": 6.0, "centre_eV": -8.42, "lower_mark_eV": -8.6, "upper_mark_eV": -8.1}, "Cd 4d": {"electrons_per_atom": 10.0, "centre_eV": -8.1, "lower_mark_eV": -8.4, "upper_mark_eV": -7.9}, "Au 5d": {"electrons_per_atom": 9.6, "centre_eV": -2.93, "lower_mark_eV": -4.4, "upper_mark_eV": -1.3}, "Se 4p": {"electrons_per_atom": 5.0, "centre_eV": -2.16, "lower_mark_eV": -4.8, "upper_mark_eV": -0.5}}, "shares_within_0.3_eV_of_the_valence_band_top_percent": {"Se 4p": 66, "Au 5d": 23, "Cd 4d": 2, "the rest": 8}, "shares_within_0.3_eV_of_the_conduction_band_bottom_percent": {"Se 4p": 18, "Au 5d": 7, "the rest": 75}, "shares_of_the_highest_filled_state_percent": {"Se 4p": 50, "Au 5d": 31, "Cd 4d": 1, "the rest": 18}, "shares_of_the_lowest_empty_state_percent": {"Se 4p": 15, "Au 5d": 11, "the rest": 74}}, "structure": {"cell": {"a": 6.638, "b": 14.254, "c": 6.362}, "sites": [["Cs", "4g", 0, 0.25, 0.2735], ["Cd", "4a", 0.25, 0, 0], ["Au", "4d", 0, 0, 0.5], ["Se", "8m", 0, 0.114, 0.7846]], "relaxed_in": "r²SCAN+rVV10", "starting_structure": "a calculated one, made by putting other elements into a structure from the Materials Project or the Crystallography Open Database and relaxing it with the learned potential PET-OMat"}, "ground_state": {"method": "r²SCAN+rVV10", "program": "our DFT code", "energy_above_hull_meV_per_atom": 0, "magnetic_order": "none"}, "notes_on_the_results": {"notes": ["The highest energy at which Cs 5p holds most of the states is −8.25 eV, with no empty range between that and the next filled states.", "The rest of the states lies in shells that aren't named, such as most elements' outer s, or in no orbital, as between the atoms. At the conduction-band bottom it is so large that the named shells are a poor description. Most metals' empty p shells aren't projected on, so their neighbours' counts and shares take in part of that weight."]}, "run_times": {"this_property": ["Our DFT code, r²SCAN+rVV10 single point with density of states (10 atoms, 4×4×4 k-mesh, 9×9×9 k-mesh for the density of states): 38 s on 16 vCPUs (Intel Xeon)."]}}